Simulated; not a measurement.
{"formula": "LaZn9Al2", "space_group": "I4_1/amd", "property": "electric field gradients and quadrupole couplings", "method": {"name": "r²SCAN", "program": "dft", "known_error": "In our tests on 74 crystals, 83 quadrupole couplings of various elements lay typically 10% from the measured ones, and within 25% four times in five, though small ones can be far off."}, "notes": ["The gradients are for atoms at rest. Vzz is the tensor's principal value of largest size. A coupling is the size of eQVzz/h, for the isotope's tabulated quadrupole moment Q (Stone, IAEA, INDC(NDS)-0833, 2021). A site's number counts its element's sites in the structure's order."], "caution": "Some of these results are doubtful; see the notes after them.", "structure": {"origin_choice": 2, "cell": {"a": 10.539, "c": 7.005}, "sites": [["La", "4a", 0, 0.75, 0.125], ["Zn", "4b", 0, 0.25, 0.375], ["Zn", "32i", 0.1225, 0.0432, 0.176], ["Al", "8d", 0, 0, 0.5]], "relaxed_in": "r²SCAN", "starting_structure": "a calculated one from the Alexandria database"}, "values": {"sites": {"La": {"Vzz_1e21_V_per_m2": 1.66, "asymmetry": 0.0, "isotope": "139La", "quadrupole_coupling_size_MHz": 8.25, "highest_NQR_line_MHz": 1.77}, "Zn1": {"Vzz_1e21_V_per_m2": -0.99, "asymmetry": 0.0, "isotope": "67Zn", "quadrupole_coupling_size_MHz": 2.92, "highest_NQR_line_MHz": 0.875}, "Zn2": {"Vzz_1e21_V_per_m2": -2.12, "asymmetry": 0.75, "isotope": "67Zn", "quadrupole_coupling_size_MHz": 6.25, "highest_NQR_line_MHz": 1.72}, "Al": {"Vzz_1e21_V_per_m2": -1.33, "asymmetry": 0.76, "Vzz_axis": "at right angles to c", "isotope": "27Al", "quadrupole_coupling_size_MHz": 4.71, "highest_NQR_line_MHz": 1.3}}}, "ground_state": {"method": "r²SCAN", "program": "dft", "energy_above_hull_meV_per_atom": 30, "magnetic_order": "none"}, "notes_on_the_results": {"notes": ["By Löwdin's projections, Al's p orbital along the axis of Vzz holds 1.22 electrons, and the two across it 1.13 each on average. These counts move charge from anions to cations, so they compare only between sites with like neighbours, and to about 0.03 electron. In our tests an imbalance of under 0.2 electron followed the gradient poorly.", "At La, Zn1 and Zn2, a coarser mesh of k-points may change the gradient by up to a quarter, or by 0.04 × 10²¹ V/m² where it is small."]}, "run_times": {"this_property": ["r²SCAN single point with electric field gradients, 2 runs (24 atoms): 12 s (500 k-points) and 17 s (256 k-points) on 16 vCPUs.", "r²SCAN single point (24 atoms, 256 k-points): 12 s on 16 vCPUs (AMD EPYC).", "Together these used 11 vCPU-minutes."]}}